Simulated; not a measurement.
{"title": "Selective deposition: a molecule's loss from a full layer of Si(nBu)(OH)₃ [butyltrihydroxysilane] on methylated amorphous SiO₂ (a model of SiOCH), with 2.8 Si–CH₃ and 1.4 OH per nm², by H₂ [hydrogen]", "notation": "A star marks what is bound to the surface. Where an atom or a bond is called the face's, it may be the layer's.", "scope": "Only a few sorts of loss were searched, and “the by-product” is whatever leaves the layer. No other isomer of what leaves was searched.", "series": [{"series": "Selective deposition: a molecule's loss from a layer of Si(nBu)(OH)₃ [butyltrihydroxysilane] on each surface, by H₂ [hydrogen]", "what_changes": "the surface"}, {"series": "Selective deposition: a molecule's loss from a layer of each inhibitor on methylated amorphous SiO₂ (a model of SiOCH), with 2.8 Si–CH₃ and 1.4 OH per nm², by H₂ [hydrogen]", "what_changes": "the inhibitor"}, {"series": "Selective deposition: a molecule's loss from a layer of Si(nBu)(OH)₃ [butyltrihydroxysilane] on methylated amorphous SiO₂ (a model of SiOCH), with 2.8 Si–CH₃ and 1.4 OH per nm², by each co-reactant", "what_changes": "the co-reactant"}], "method": {"slab": "The slab was cut from a glass that the learned potential PET-MAD-S 1.6 quenched from the melt, and that r²SCAN+rVV10 relaxed to zero stress. Its lower part is held, and the cut bonds there are capped with H or OH. That potential chose which silanols to condense, and CH₃ then took the place of four of the six OH that were left. One OH lies in the open, and the other is sheltered, on a Si that also bears a CH₃. r²SCAN+rVV10 relaxed that, and found none of a learned potential's annealed forms lower. It carries a layer of SiC₄H₁₁O₃ and H from Si(nBu)(OH)₃, held by O–Si bonds, in which each molecule has opened one of the face's own bonds (Si(nBu)(OH)₃ → SiC₄H₁₁O₃* + H*), with 4 in the cell, or 2.8 per nm². Learned potentials proposed that packing, and it's full by our own criterion. For each sort of loss up to three molecules were tried, from the half that the potential finds better held (or the nearest pairs, for a disulfide), and the easiest is given. A weaker one may go sooner, and the last ones later. For this record DFT relaxed all but the 34 held atoms of the slab's 189 (Si₃₃C₂₀H₆₈O₆₈), in a periodic cell of 12.05 by 12.04 Å at 91° (1.45 nm²) that is 32.5 Å high.", "dft": "Plane-wave PAW DFT, with a cutoff of 540 eV (around which the plane waves fade out), the Γ point alone, Gaussian smearing of 0.01 eV and a dipole correction. Each gas is one molecule in a box, at the same cutoff. Structures were converged on r²SCAN+rVV10's own forces, to 0.03 eV/Å unless a doubt says otherwise, by our optimiser, in which a learned potential only chooses the next point. Each energy is then a single point with a search for lower electronic states, magnetic ones included. The values in HSE06-D3(BJ), optB88-vdW, rev-vdW-DF2 and ωB97M-V are such single points on r²SCAN+rVV10's structures, and not those methods' own minima or saddles.", "search_for_poses": "The bound state is the lowest unreacted one that the searches for reactions met, so only places near the reacting sites were tried.", "search_for_reactions": "The sorts of reaction were chosen by rule, from the molecule's groups and the face's sites. Each was searched with the potential PET-MAD (PET-MAD-S 1.6, learned from r²SCAN without spin), with D3(BJ) added, from many docked starts at a few sites of each kind, by climbing from half-made bonds and by driving them. DFT followed the likeliest paths of the likeliest sorts, going by their tops and by how firmly their products are held. A product is its own path's, and a lower one may lie at another site. A saddle has a negative curvature in DFT, and was followed down on both sides. No barrier was searched for between the gas, the bound state and a path's own start. A lower path, or another reaction altogether, may exist.", "warnings": "The optimiser's points go through the program's interface for dynamics, which can warn of a trajectory's energy whenever the search jumps to an unrelated structure. A real change of electronic state at a given structure shows against its single point, and is then listed as a doubt.", "states": "All of these are r²SCAN+rVV10's, unless a key names another method. An atom's number is its place in the cell, and a bonded neighbour is any atom within about 1.3 times the sum of the covalent radii, which at a saddle can be a mere contact. Energies count from the surface before the step, with any arriving gas far away. An imaginary wavenumber is from DFT's curvature along a direction that the optimiser's model gave, so its size is a lower limit. A slab's gap and edges are those of the whole thin slab at its k-points, surface states and underside included, so they aren't the material's own. Where a molecule has no bound empty level, its LUMO is a state of its box. The dipole is the whole cell's, and is positive where its positive end is on top. Lists of vibrations hold the other atoms still, and so can give a smaller imaginary one. Positions are those of the molecule and the atoms that hold it, with the vacuum along +z."}, "known_errors": ["This method's transition states missed our check against measurements: r²SCAN+rVV10 put 18 of 19, mostly of small molecules on silicon and metals, lower against the gas than experiments do, and was off by 0.38 eV on average (76% of their mean size, or 3.7 decades in a rate at 250 °C), and rev-vdW-DF2 by 0.30 eV (59%). A second check judged r²SCAN+rVV10's mean errors by pass marks that we fixed beforehand. Its measurements are mostly of small molecules, and its desorptions mostly of weakly bound ones, near 200 K. The 55 free-energy barriers to desorption from metals were 22% off, mostly too high, which passes, but is no better than guessing one value for all (rev-vdW-DF2 was 30% off, mostly too low, and misses). Without Au and Ag r²SCAN+rVV10's error is 32%, which would miss. The 31 on bare oxides and graphite were 18% off, which passes (rev-vdW-DF2 was 29% off, and misses). The 20 prefactors of desorption were 1.5 decades off, mostly too high, which only just passes, but is no better than guessing one value for all. The 16 free-energy barriers to a first reaction on metals were 26% off, mostly too low, which misses (rev-vdW-DF2 was 26% off, mostly too low, and misses). The 14 free-energy barriers to a layer's decomposition on metals were 51% off, mostly too high, which misses, and is no better than guessing one value for all (rev-vdW-DF2 was 50% off, and misses). The worst was four times too high, in a perfect layer that left its fragments no free site, and 3 more layers gave no value. The 10 chances that a precursor reacts at a collision were 4.2 decades off, too high in 8, which misses, and is no better than guessing one value for all (rev-vdW-DF2 was 4.0 decades off, too high in 8, and misses). About half of those references are our estimates from the dose that saturates a face, whereas the calculation is for its best site. The 12 chances that H₂ or CH₄ reacts at a collision with a metal were 1.6 decades off, too high in 12, which passes (rev-vdW-DF2 was 1.0 decades off, too high in 10, and passes). The 43 full layers' densities were 27% off, which misses. On metals the outcome was right for 42 of 43 molecules that react on heating, and 18 of 27 that leave whole, which misses. Another 5 of its slowest cases hadn't ended. No rate was checked for a precursor of Mo, Ru or Hf, on a native oxide, or for any precursor on a layer.", "Outside the rates, energies are electronic ones, extrapolated to no smearing, with no zero-point, thermal or entropy terms and no spin–orbit coupling. They hold for this slab and coverage, and the slab's size wasn't varied for this case.", "The layer is one small, perfect patch, and its neighbours' rearranging adds noise to every energy. A molecule beside a gap, a step or an earlier loss may go much sooner. One that has made further bonds to the face or to its neighbours, which this layer leaves out, may go much later.", "These are calculated steps on ideal slabs, and no forecast of whether or where a film grows, even where the methods agree. A rule that we built on such steps called 22 of 50 published cases of selective deposition rightly (44%), where always saying “no selectivity” gets 25.", "The SiOCH slab may not be in its lowest form. "], "doubts": ["This is one patch of 1.5 nm² of one glass, whose sites differ from each other and from other patches'. It has strained small rings, and hollows about 5 Å deep. Its methyls are all on top, where a real low-k film also has them inside, and often pores."], "binding": {"value": {"quantity": "adsorption energy, which is negative where it binds. With its sign turned it's the barrier to desorption, if none lies in the way of adsorption", "eV": {"r²SCAN+rVV10": -0.1, "HSE06-D3(BJ)": -0.11, "optB88-vdW": -0.12, "rev-vdW-DF2": -0.1, "ωB97M-V": -0.11}, "agreement": "The slab's 5 methods with dispersion agree on the sign, and span 0.02 eV, about a value near zero."}, "held_by": "no bond or hydrogen bond, going by distances", "shortest_distances_Å": {"its H to the face's O": 2.58}, "states": {"the surface alone": {"bonded_neighbours_Å": {"H161": "C153 1.10", "O166": "H167 0.98, Si150 1.62"}, "bader_charges_e": {"H161": -0.04, "O166": -1.5}, "gap_eV": {"r²SCAN+rVV10": 5.31, "HSE06-D3(BJ)": 6.29}, "band_edges_from_the_vacuum_eV": {"r²SCAN+rVV10": {"highest_filled": -7.03, "lowest_empty": -1.72}, "HSE06-D3(BJ)": {"highest_filled": -7.74, "lowest_empty": -1.45}}, "dipole_e_Å": -0.39}, "the free molecule": {"bonded_neighbours_Å": {"H190": "H191 0.74", "H191": "H190 0.74"}, "bader_charges_e": {"H190": 0.0, "H191": 0.0}, "homo_lumo_gap_eV": {"r²SCAN+rVV10": 10.91, "HSE06-D3(BJ)": 11.49}}, "the bound molecule": {"bonded_neighbours_Å": {"H161": "C153 1.10", "O166": "H167 0.98, Si150 1.62", "H190": "H191 0.74", "H191": "H190 0.74"}, "bader_charges_e": {"H161": -0.02, "O166": -1.5, "H190": -0.03, "H191": 0.03, "sum over the atoms from the gas": 0.0}, "gap_eV": {"r²SCAN+rVV10": 5.42, "HSE06-D3(BJ)": 6.39}, "dipole_e_Å": -0.34}}, "vibrations": {"method": "r²SCAN+rVV10, harmonic, with imaginary wavenumbers written as negative", "moving_atoms": "H2", "zero_point_energy_less_the_reactants_eV": 0.05, "wavenumbers_per_cm": [4384, 302, 261, 160, 88, 42]}, "positions_Å": "Si150 -2.65 4.68 19.25; C153 -4.42 6.35 20.78; H161 -3.62 7.10 20.90; O166 -1.21 5.35 19.56; H167 -0.44 4.80 19.30; H190 -1.14 7.18 22.33; H191 -1.11 6.73 21.74"}, "reactions": [{"sort": "the group's replacement by the co-reactant", "equation": "C₄H₁₁O₃Si* + H₂ → Si(nBu)(OH)₃ + H*", "reacting_bonds": {"where_the_path's_search_began": "at a Si atom bonded to one C and three O, for the second molecule that was tried", "bonds_to_form": ["H191–O168", "H190–Si72"], "bonds_to_break": ["H190–H191", "O168–Si72"]}, "outcome": "One saddle was found on the path.", "values": [{"quantity": "barrier, from the bound molecule to the highest saddle", "eV": {"r²SCAN+rVV10": 2.62, "HSE06-D3(BJ)": 2.63, "optB88-vdW": 2.67, "rev-vdW-DF2": 2.61, "ωB97M-V": 2.71}, "agreement": "The slab's 5 methods with dispersion span 0.10 eV, or 4% of r²SCAN+rVV10's value."}, {"quantity": "energy of the highest saddle, from the reactants apart", "eV": {"r²SCAN+rVV10": 2.52, "HSE06-D3(BJ)": 2.52, "optB88-vdW": 2.54, "rev-vdW-DF2": 2.51, "ωB97M-V": 2.6}, "agreement": "The slab's 5 methods with dispersion agree on the sign, and span 0.09 eV, or 4% of r²SCAN+rVV10's value."}, {"quantity": "reaction energy with all the products on the surface, from the reactants apart", "eV": {"r²SCAN+rVV10": 1.43, "HSE06-D3(BJ)": 1.35, "optB88-vdW": 1.45, "rev-vdW-DF2": 1.38, "ωB97M-V": 1.41}, "agreement": "The slab's 5 methods with dispersion agree on the sign, and span 0.10 eV, or 7% of r²SCAN+rVV10's value."}, {"quantity": "reaction energy with the by-product in the gas, from the reactants apart", "eV": {"r²SCAN+rVV10": 2.42, "HSE06-D3(BJ)": 2.33, "optB88-vdW": 2.54, "rev-vdW-DF2": 2.27, "ωB97M-V": 2.4}, "agreement": "The slab's 5 methods with dispersion agree on the sign, and span 0.27 eV, or 11% of r²SCAN+rVV10's value."}, {"quantity": "desorption energy of the by-product, which includes the surface's relaxation afterwards, with no barrier searched for", "eV": {"r²SCAN+rVV10": 0.99, "HSE06-D3(BJ)": 0.97, "optB88-vdW": 1.09, "rev-vdW-DF2": 0.9, "ωB97M-V": 0.99}, "agreement": "The slab's 5 methods with dispersion agree on the sign, and span 0.19 eV, or 19% of r²SCAN+rVV10's value."}], "states": [{"state": "the path's start", "is": "a minimum", "energy_eV": -0.02, "lengths_Å": {"H191–O168": 5.72, "H190–Si72": 4.46, "H190–H191": 0.74, "O168–Si72": 1.62}}, {"state": "the saddle", "is": "a saddle", "energy_eV": 2.52, "lengths_Å": {"H191–O168": 1.1, "H190–Si72": 1.82, "H190–H191": 1.19, "O168–Si72": 1.78}, "angles_deg": {"H190–H191–O168": 131, "Si72–O168–H191": 81, "H191–H190–Si72": 77, "O168–Si72–H190": 71}, "imaginary_wavenumber_per_cm": 1031, "bonded_neighbours_Å": {"Si72": "O70 1.67, O108 1.67, O168 1.78, H190 1.82, C102 1.85", "O168": "H191 1.10, Si150 1.72, Si72 1.78", "H190": "Si72 1.82", "H191": "O168 1.10"}, "bader_charges_e": {"Si72": 3.17, "O168": -1.57, "H190": -0.6, "H191": 0.54}, "gap_eV": {"r²SCAN+rVV10": 4.96, "HSE06-D3(BJ)": 5.8}, "dipole_e_Å": -0.14}, {"state": "the path's end", "is": "a minimum", "energy_eV": 1.43, "lengths_Å": {"H191–O168": 0.97, "H190–Si72": 1.47, "H190–H191": 2.58, "O168–Si72": 2.96}, "bonded_neighbours_Å": {"Si72": "H190 1.47, O70 1.63, O108 1.67, C102 1.84", "O168": "H191 0.97, Si150 1.65", "H190": "Si72 1.47", "H191": "O168 0.97"}, "bader_charges_e": {"Si72": 3.12, "O168": -1.47, "H190": -0.71, "H191": 0.62}, "gap_eV": {"r²SCAN+rVV10": 5.01, "HSE06-D3(BJ)": 5.99}, "dipole_e_Å": -0.51}, {"state": "the surface after the step", "is": "a minimum", "lengths_Å": {"H190–Si72": 1.48}, "bonded_neighbours_Å": {"Si72": "H190 1.48, O70 1.64, O108 1.66, C102 1.84", "H190": "Si72 1.48"}, "bader_charges_e": {"Si72": 3.12, "H190": -0.7}, "gap_eV": {"r²SCAN+rVV10": 5.53, "HSE06-D3(BJ)": 6.49}, "band_edges_from_the_vacuum_eV": {"r²SCAN+rVV10": {"highest_filled": -7.07, "lowest_empty": -1.54}, "HSE06-D3(BJ)": {"highest_filled": -7.76, "lowest_empty": -1.28}}, "dipole_e_Å": -0.26}, {"state": "the leaving gas", "is": "a molecule of SiC₄H₁₂O₃", "lengths_Å": {"H191–O168": 0.96}, "bonded_neighbours_Å": {"O168": "H191 0.96, Si150 1.65", "H191": "O168 0.96"}, "bader_charges_e": {"O168": -1.44, "H191": 0.59}, "homo_lumo_gap_eV": {"r²SCAN+rVV10": 6.62, "HSE06-D3(BJ)": 7.07}}], "vibrations_at_its_top": {"method": "r²SCAN+rVV10, harmonic, with imaginary wavenumbers written as negative", "moving_atoms": "C4H15O5Si2", "zero_point_energy_less_the_reactants_eV": 0.1, "wavenumbers_per_cm": [3578, 3570, 3441, 3434, 3092, 3081, 3059, 3030, 3022, 3013, 3010, 2995, 2988, 2134, 1549, 1501, 1492, 1487, 1477, 1434, 1396, 1374, 1334, 1322, 1303, 1224, 1222, 1174, 1103, 1095, 1069, 1060, 1040, 1030, 1014, 1001, 946, 918, 905, 892, 873, 793, 788, 761, 748, 744, 711, 686, 683, 673, 636, 594, 564, 552, 541, 433, 423, 395, 365, 332, 279, 272, 261, 255, 247, 235, 214, 196, 150, 131, 125, 101, 92, 78, 60, 55, 30, -1008]}, "positions_Å": {"the saddle": "O70 10.40 7.38 17.29; Si72 9.19 6.59 16.46; C102 8.15 8.03 15.93; O108 10.10 5.93 15.22; Si150 9.34 5.03 19.40; C151 4.91 7.04 21.88; C152 6.41 6.78 21.96; C153 6.96 6.11 20.71; C154 8.48 5.95 20.75; H155 4.52 7.47 22.81; H156 4.67 7.73 21.07; H157 4.36 6.11 21.69; H158 6.63 6.15 22.83; H159 6.93 7.73 22.13; H160 6.48 5.14 20.58; H161 6.69 6.71 19.83; H162 8.96 6.93 20.81; H163 8.77 5.43 21.68; O164 9.16 3.42 19.37; H165 8.48 2.97 18.84; O166 10.91 5.38 19.57; H167 11.56 4.71 19.27; O168 8.79 5.60 17.88; H190 7.89 5.40 16.00; H191 8.07 5.17 17.16", "the surface after the step": "O70 10.14 7.47 16.94; Si72 9.02 6.32 16.63; C102 7.39 7.13 16.35; O108 9.46 5.48 15.26; H190 9.05 5.31 17.71"}}], "rates": {"about": "Rates are by transition-state theory, from each named method's energies on r²SCAN+rVV10's structures, with a value for each temperature. The spread is the range of the methods' logarithms. rev-vdW-DF2 and optB88-vdW are close kin, so their agreement shows little. Gases are ideal, with their translation, rigid rotation, symmetry number and spin. Calculated vibrations are r²SCAN+rVV10's harmonic ones, of the whole molecule and of the surface's light atoms that it engages. A small imaginary one counts as real, and any under 50 cm⁻¹ is raised to that. Every site is taken to cover 0.2 nm², to match the calculated one, to ignore its neighbours and to trap each molecule that strikes it while it's empty. Desorption follows from that by detailed balance. “At once” marks a constant over kT/h, about 10¹³ s⁻¹, where this theory fails and no spread is given. A reaction's rate is how fast an unreacted site is converted for good, if that were its only reaction. A layer's group that leaves as a molecule counts as lost only once it's in the gas. The rate includes the wait for a molecule, so it can't exceed the collisions, and methods that all reach that limit may still differ on the barrier. Tunnelling, other conformers and a weakly bound molecule's free gliding are left out, so the spread isn't the whole error. These are single steps on an ideal face, and not rates of growth.", "celsius": [150, 250, 350, 450], "gas_pressure_Pa": 10, "log10_collisions_with_a_site_per_second": [5.3, 5.2, 5.2, 5.1], "the_whole_molecule": {"vibrations": "calculated", "entropy_of_adsorption_J_per_mol_K_at_250_C_and_1_bar": -65, "desorption": {"log10_prefactor_per_second_at_250_C": 12.4, "arrhenius_activation_energy_eV_at_250_C": {"r²SCAN+rVV10": 0.01, "rev-vdW-DF2": 0.0, "optB88-vdW": 0.03, "HSE06-D3(BJ)": 0.02, "ωB97M-V": 0.02}, "log10_rate_constant_per_second": {"r²SCAN+rVV10": [12.3, 12.3, 12.3, 12.3], "rev-vdW-DF2": [12.3, 12.4, 12.4, 12.3], "optB88-vdW": [12.0, 12.1, 12.1, 12.1], "HSE06-D3(BJ)": [12.2, 12.2, 12.2, 12.2], "ωB97M-V": [12.1, 12.2, 12.2, 12.2], "spread": [0.3, 0.3, 0.3, 0.2]}}, "log10_share_of_sites_taken_if_it_did_not_react": {"r²SCAN+rVV10": [-7.0, -7.1, -7.2, -7.2], "rev-vdW-DF2": [-7.1, -7.2, -7.2, -7.2], "optB88-vdW": [-6.7, -6.9, -7.0, -7.0], "HSE06-D3(BJ)": [-6.9, -7.0, -7.1, -7.1], "ωB97M-V": [-6.9, -7.0, -7.1, -7.1], "spread": [0.4, 0.3, 0.2, 0.2]}}, "reactions": [{"equation": "C₄H₁₁O₃Si* + H₂ → Si(nBu)(OH)₃ + H*", "vibrations": "calculated", "over_its_transition_state_from_the_bound_molecule": {"log10_prefactor_per_second_at_250_C": 10.0, "arrhenius_activation_energy_eV_at_250_C": {"r²SCAN+rVV10": 2.58, "rev-vdW-DF2": 2.57, "optB88-vdW": 2.63, "HSE06-D3(BJ)": 2.59, "ωB97M-V": 2.68}, "log10_rate_constant_per_second": {"r²SCAN+rVV10": [-20.8, -14.9, -10.9, -8.0], "rev-vdW-DF2": [-20.6, -14.8, -10.8, -7.9], "optB88-vdW": [-21.3, -15.3, -11.2, -8.3], "HSE06-D3(BJ)": [-20.8, -14.9, -10.9, -8.1], "ωB97M-V": [-21.9, -15.8, -11.6, -8.7], "spread": [1.3, 1.0, 0.8, 0.8]}}, "log10_reverse_rate_constant_per_second": {"r²SCAN+rVV10": [-0.2, 2.0, 3.4, 4.5], "rev-vdW-DF2": [-0.8, 1.5, 3.0, 4.2], "optB88-vdW": [-0.2, 2.0, 3.4, 4.5], "HSE06-D3(BJ)": [-1.1, 1.3, 2.8, 4.0], "ωB97M-V": [-1.5, 0.9, 2.6, 3.8], "spread": [1.3, 1.1, 0.8, 0.7]}, "desorption_of_its_by_product": {"log10_prefactor_per_second_at_250_C": 18.6, "arrhenius_activation_energy_eV_at_250_C": {"r²SCAN+rVV10": 0.88, "rev-vdW-DF2": 0.79, "optB88-vdW": 0.98, "HSE06-D3(BJ)": 0.86, "ωB97M-V": 0.88}, "log10_rate_constant_per_second": {"r²SCAN+rVV10": [8.1, 10.1, 11.5, 12.4], "rev-vdW-DF2": [9.2, 11.0, 12.2, 13.0], "optB88-vdW": [6.9, 9.1, 10.6, 11.7], "HSE06-D3(BJ)": [8.3, 10.3, 11.6, 12.5], "ωB97M-V": [8.1, 10.1, 11.4, 12.4], "spread": [2.3, 1.9, 1.6, 1.3]}}, "log10_chance_that_a_colliding_molecule_reacts_before_it_leaves": {"r²SCAN+rVV10": [-33.1, -27.2, -23.2, -20.3], "rev-vdW-DF2": [-33.0, -27.1, -23.2, -20.3], "optB88-vdW": [-33.3, -27.4, -23.4, -20.5], "HSE06-D3(BJ)": [-33.0, -27.2, -23.2, -20.3], "ωB97M-V": [-34.0, -28.0, -23.9, -20.9], "spread": [1.0, 0.9, 0.7, 0.6]}, "log10_rate_per_site_per_second": {"r²SCAN+rVV10": [-27.8, -22.0, -18.0, -15.2], "rev-vdW-DF2": [-27.7, -21.9, -18.0, -15.1], "optB88-vdW": [-28.0, -22.2, -18.2, -15.3], "HSE06-D3(BJ)": [-27.8, -21.9, -18.0, -15.2], "ωB97M-V": [-28.8, -22.8, -18.7, -15.7], "spread": [1.1, 0.9, 0.7, 0.6]}}]}, "run_times": ["r²SCAN+rVV10 relaxation, with the learned potential PET-MAD choosing the steps, 6 runs (171 to 191 atoms): 76 to 664 s each on 16 vCPUs (AMD EPYC, Intel Xeon).", "r²SCAN+rVV10 single point, with a search for lower electronic states, 9 runs (171 to 191 atoms): 68 to 193 s each on 16 vCPUs (AMD EPYC, Intel Xeon).", "r²SCAN+rVV10 relaxation of a molecule in the DFT code, with the learned potential PET-MAD choosing the steps, 2 runs (2 to 20 atoms): 13 to 213 s each on 8 vCPUs (AMD EPYC, Intel Xeon).", "r²SCAN+rVV10 single point of a molecule in the DFT code, with a search for lower electronic states, 2 runs (2 to 20 atoms): 18 to 194 s each on 8 vCPUs (AMD EPYC, Intel Xeon).", "search for the step's paths with the learned potential PET-MAD and D3(BJ) (191 atoms): 4,917 s on 32 vCPUs (AMD EPYC).", "r²SCAN+rVV10 search for saddles and their ends in the DFT code, with the learned potential PET-MAD choosing the steps (191 atoms): 1,723 s on 16 vCPUs (Intel Xeon).", "anneals by molecular dynamics, and relaxations with a learned potential, and not DFT (171 atoms): 63 s on one shared H100.", "rev-vdW-DF2 single point of a molecule in the DFT code, with a search for lower electronic states, 2 runs (2 to 20 atoms): 10 to 141 s each on 8 vCPUs (AMD EPYC, Intel Xeon).", "optB88-vdW single point of a molecule in the DFT code, with a search for lower electronic states, 2 runs (2 to 20 atoms): 10 to 50 s each on 8 vCPUs (AMD EPYC).", "HSE06-D3(BJ) single point of a molecule in the DFT code, with a search for lower electronic states (2 atoms): 9 s on 8 vCPUs (AMD EPYC).", "ωB97M-V single point of a molecule in the DFT code, with a search for lower electronic states (2 atoms): 25 s on 8 vCPUs (AMD EPYC).", "HSE06-D3(BJ) single point of a molecule in the DFT code, with a search for lower electronic states (20 atoms): 34 s on 16 vCPUs (AMD EPYC).", "ωB97M-V single point of a molecule in the DFT code, with a search for lower electronic states (20 atoms): 250 s on 16 vCPUs (Intel Xeon).", "rev-vdW-DF2 single point, with a search for lower electronic states (189 atoms): 92 s on 16 vCPUs (AMD EPYC).", "optB88-vdW single point, with a search for lower electronic states (189 atoms): 250 s on 16 vCPUs (Intel Xeon).", "HSE06-D3(BJ) single point, with a search for lower electronic states (189 atoms): 389 s on 16 vCPUs (Intel Xeon).", "ωB97M-V single point, with a search for lower electronic states (189 atoms): 648 s on 16 vCPUs (AMD EPYC).", "rev-vdW-DF2 single points on 4 structures in the DFT code, with a search for lower electronic states (191 atoms): 363 s on 16 vCPUs (AMD EPYC).", "optB88-vdW single points on 4 structures in the DFT code, with a search for lower electronic states (191 atoms): 302 s on 16 vCPUs (AMD EPYC).", "HSE06-D3(BJ) single points on 4 structures in the DFT code, with a search for lower electronic states (191 atoms): 1,029 s on 16 vCPUs (AMD EPYC).", "ωB97M-V single points on 4 structures in the DFT code, with a search for lower electronic states (191 atoms): 6,603 s on 16 vCPUs (Intel Xeon).", "r²SCAN+rVV10 force constants by finite differences in the DFT code, 12 runs (171 to 191 atoms): 154 to 3,402 s each on 16 vCPUs (AMD EPYC, Intel Xeon).", "r²SCAN+rVV10 force constants by finite differences in the DFT code, 2 runs (2 to 20 atoms): 25 to 2,526 s each on 8 vCPUs (AMD EPYC, Intel Xeon)."]}